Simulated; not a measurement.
{"formula": "VNi12In3", "space_group": "P4/mmm", "property": "relaxed structure and formation energy", "method": {"name": "r²SCAN", "program": "dft", "known_error": "On magnetic metals in our tests, it missed measured formation enthalpies by 0.08 eV per atom and volumes by 2% on average. Its competing phases and elements may have used any of our builds. Put on one zero, their energies agreed within 0.13 meV per atom in nine of ten, but about one magnetic run in fifty ended in another state."}, "notes": ["A learned potential took the relaxation's first steps, and DFT finished it. No distortion of lower symmetry was looked for, except any that an order of spins or orbitals brings, so the crystal may be unstable against one.", "The hull is built from a list of measured and predicted phases of these elements, in the same method. Most of those were relaxed by a learned potential and then loosely by DFT, which in a few left the potential's cell as it was.", "In our tests the cohesive energies of 22 transition metals missed by 0.4 eV per atom on average, and a compound carries its elements' errors in proportion.", "The states at the Fermi level are averaged over about 0.1 eV.", "A label such as Ni1 counts that element's sites, in the structure's order.", "The formation energy is relative to bcc V, ferromagnetic fcc Ni and tetragonal In.", "Our list of phases has no other structure of this formula, so none was compared."], "caution": "Some of these results are doubtful; see the notes after them.", "values": {"formation_energy_eV_per_atom": -0.1, "energy_above_hull_meV_per_atom": 39, "cohesive_energy_eV_per_atom": 4.33, "band_gap_eV": 0.0, "states_at_fermi_level_per_eV_per_atom": 0.59, "unenhanced_sommerfeld_coefficient_mJ_per_K2_per_mol_of_atoms": 1.39, "density_g_per_cm3": 9.39, "volume_Å3_per_atom": 12.16, "magnetic_order": "ferromagnetic", "kind_of_order_is_decided_in_this_method": false, "net_moment_μB_per_formula_unit": 1.78, "dimensions_of_bonding": 3, "is_polar": false, "nearest_neighbours_Å": {"Ni–Ni": 2.45, "V–Ni": 2.45, "Ni–In": 2.58}, "neighbours": {"V": "12 Ni (8 at 2.45 and 4 at 2.58 Å) [cuboctahedron]", "Ni1": "8 Ni at 2.45 Å and 4 V at 2.58 Å [cuboctahedron]", "Ni2 and Ni3": "4 In at 2.58 Å and 8 Ni at 2.61 to 2.64 Å [cuboctahedron]", "Ni4": "2 V at 2.45 Å, 8 Ni (2 at 2.45, 4 at 2.58 and 2 at 2.64 Å) and 2 In at 2.65 Å [cuboctahedron]", "Ni5": "8 Ni (4 at 2.58, 2 at 2.61 and 2 at 2.62 Å) and 4 In at 2.61 Å [cuboctahedron]", "In1 and In2": "12 Ni at 2.58 to 2.65 Å [cuboctahedron]"}, "shortest_distances_of_other_pairs_Å": {"V–In": 3.55, "V–V": 3.65, "In–In": 3.65}, "lowest_mixture_of_other_formulas": [{"formula": "NiIn", "space_group": "P6/mmm", "share_of_atoms": 0.375, "formation_energy_eV_per_atom": -0.222, "structure_is_from": "the Materials Project"}, {"formula": "Ni", "share_of_atoms": 0.375}, {"formula": "VNi3", "space_group": "I4/mmm", "share_of_atoms": 0.25, "formation_energy_eV_per_atom": -0.223, "structure_is_from": "the Materials Project"}], "energy_above_that_mixture_meV_per_atom": 39}, "structure": {"cell": {"a": 3.654, "c": 14.571}, "sites": [["V", "1a", 0, 0, 0], ["Ni", "1c", 0.5, 0.5, 0], ["Ni", "1d", 0.5, 0.5, 0.5], ["Ni", "2h", 0.5, 0.5, 0.2427], ["Ni", "4i", 0, 0.5, 0.1119], ["Ni", "4i", 0, 0.5, 0.3717], ["In", "1b", 0, 0, 0.5], ["In", "2g", 0, 0, 0.2434]], "relaxed_in": "r²SCAN", "before_relaxation": {"source": "a calculated one from the Alexandria database", "space_group": "P4/mmm", "cell": {"a": 3.691, "c": 14.795}, "sites": [["V", "1a", 0, 0, 0], ["Ni", "1c", 0.5, 0.5, 0], ["Ni", "1d", 0.5, 0.5, 0.5], ["Ni", "2h", 0.5, 0.5, 0.2427], ["Ni", "4i", 0, 0.5, 0.1118], ["Ni", "4i", 0, 0.5, 0.3715], ["In", "1b", 0, 0, 0.5], ["In", "2g", 0, 0, 0.2438]]}}, "notes_on_the_results": {"notes": ["The magnetic order is undecided, since the lowest states are too close to rank with confidence. DFT often gives a metal weak moments that the real one lacks, so this one's may not be real."]}, "run_times": {"relaxation_and_ground_state": ["The learned potential PET-OMat, first guess at the structure, which DFT may not use (16 atoms): 11 s on 4 vCPUs (AMD EPYC).", "r²SCAN single point, 8 runs (16 atoms): from 19 s (196 k-points, light settings) to 93 s (196 k-points, spin-polarised, light settings) on 4 vCPUs (Intel Xeon), summing to 6.7 min.", "r²SCAN single point, 9 runs (spin-polarised): from 13 s (16 atoms, 196 k-points, light settings) to 96 s (32 atoms, 648 k-points) on 16 vCPUs, summing to 5.8 min.", "r²SCAN relaxation (16 atoms, 196 k-points, spin-polarised, 5 steps): 14 s on 16 vCPUs (AMD EPYC).", "r²SCAN single point, 5 runs (32 atoms, spin-polarised, light settings): from 3.0 min (128 k-points) to 9.3 min (100 k-points) on 16 vCPUs, summing to 25 min.", "r²SCAN single point with band energies (16 atoms, 1,296 k-points, bands at 130 k-points, spin-polarised): 66 s on 16 vCPUs (AMD EPYC).", "Together these used 9.1 vCPU-hours."]}}